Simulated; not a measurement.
{"formula": "CdUF6", "space_group": "Fm-3m", "property": "effective masses", "method": {"name": "r²SCAN+U without spin–orbit coupling or phonons, as the bare bands' conductivity masses, averaged over each edge's carriers at 300 K", "program": "The DFT code and BoltzTraP2 26.3.1"}, "notes": ["The distance to the next band is the least at one k-point, among the states within 0.1 eV of the edge.", "The masses are averaged over magnetic domains.", "A density-of-states mass is that of one band with both spins which would hold as many carriers.", "The moments are held in their order, which a real crystal may have lost at 300 K. Another order, even of nearly the same energy, can halve or double a heavy mass.", "Values are capped at 50 mₑ. A heavier mass is only rough, and the interpolation's noise can make it far too light.", "These masses can depend strongly on the U, and with the same U two codes differed by a quarter in one of our tests. Real carriers in such a crystal may hop as small polarons, which are left out.", "In reality an actinide's 5f bands are much changed by spin–orbit coupling and by correlation, which are left out, so the figures for any edge that is made of them are only a rough guide.", "The remaining notes are on the crystal's structure and ground state.", "The ground state's moments on uranium are the spins alone, without the orbital moments that spin–orbit coupling brings. The real moments on uranium, and their order, may be quite different, or they may vanish.", "An order of f orbitals can distort a crystal far more here than it really does.", "In our tests on UO₂, CeO₂ and CeF₃, the gap in r²SCAN+U was about 1 to 3 eV too narrow (against the measured gaps in Chen and Kaltsoyannis, J. Phys. Chem. C 126, 11426, 2022; Lukens et al., Chemical Science, 2023; and Itoh et al., Journal of Luminescence, 2009).", "With spin–orbit coupling a gap in r²SCAN+U is usually too narrow, so it needn't be nearer the real one than the gap without.", "r²SCAN+U can choose the wrong magnetic order, or give one to a crystal that really has none."], "caution": "Some of these results are doubtful; see the notes after them.", "structure": {"cell": {"a": 8.816}, "sites": [["Cd", "4a", 0, 0, 0], ["U", "4b", 0.5, 0.5, 0.5], ["F", "24e", 0.252, 0, 0]], "relaxed_in": "r²SCAN+U (U = 1 eV on uranium)", "starting_structure": "a calculated one, made by putting other elements into a structure from the Materials Project or the Crystallography Open Database and relaxing it with the learned potential PET-OMat"}, "values": {"electron_mass_mₑ": 5.2, "electron_density_of_states_mass_mₑ": 5.8, "effective_density_of_conduction_states_at_300_K_per_cm3": 3.5e+20, "conduction_bottom_at": "L", "distance_to_the_next_conduction_band_of_its_spin_eV": 0.11, "distance_to_the_conduction_bottom_of_the_other_spin_eV": 0.82, "hole_mass_mₑ": "over 50", "hole_density_of_states_mass_mₑ": 24, "effective_density_of_valence_states_at_300_K_per_cm3": 2.9e+21, "valence_top_at": "L", "distance_to_the_next_valence_band_of_its_spin_eV": 0.2, "distance_to_the_valence_top_of_the_other_spin_eV": "over 3"}, "ground_state": {"method": "r²SCAN+U", "program": "dft", "energy_above_hull_meV_per_atom": 89, "magnetic_order": "ferromagnetic", "kind_of_order_is_decided_in_this_method": false}, "notes_on_the_results": {"notes": ["Holes, whose edge lies at L: 510 mₑ in all directions. Their density-of-states mass, that of one band with both spins which would hold as many carriers as all their valleys do, is 23.5 mₑ. At the edge's own wavevector, the next band of its spin lies 0.31 eV lower. Among the states within 0.1 eV of the edge, that vertical distance falls to about 0.20 eV. The other spin's edge lies about 3.33 eV lower.", "The gap of these bands, 2.03 eV, is well under HSE06's, 3.52, so their edges may be other states than the real ones, or have other shapes.", "The remaining notes are on the crystal's structure and ground state.", "The crystal lies 89 meV per atom above another structure of this formula, one from our own calculations in space group P2_1/m.", "The magnetic order is undecided, since the lowest states are too close to rank with confidence.", "The gap depends on the order: in r²SCAN+U and on the same k-points, another state, with opposed spins and no net moment, has a gap that is 0.07 eV wider.", "An order of the f orbitals strains the crystal by up to 1.8% and shifts atoms by up to 0.02 Å, which is averaged out in the structure that is given."], "on_the_method": {"known_error": "We have no test on magnets or on bands as narrow as its electrons' and holes', whose masses depend strongly on the functional and the U, and whose real carriers often hop as small polarons."}}, "run_times": {"this_property": ["r²SCAN+U single point with band energies (8 atoms, 6×6×6 k-mesh, bands at 44 k-points, spin-polarised): 52 s on 4 vCPUs (Intel Xeon).", "r²SCAN+U single point with band energies, 3 runs (8 atoms, 6×6×6 k-mesh, spin-polarised): from 12 s (bands at 174 k-points) to 33 s (bands at 320 k-points) on 16 vCPUs, summing to 65 s.", "BoltzTraP2, band interpolation and Boltzmann transport (8 atoms, 5 bands, 178 irreducible k-points): 6 s on 4 vCPUs (AMD EPYC).", "Together these used 21 vCPU-minutes."]}}